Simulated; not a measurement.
{"formula": "SrRu2O6", "space_group": "P-31m", "property": "core-level shift in X-ray photoemission", "of": {"line": "Ru 3d", "reference": "ruthenium, in space group 194"}, "method": {"name": "r²SCAN without spin–orbit coupling, with a core electron lifted to the lowest empty level on one atom in a supercell of 54 atoms, and the valence electrons relaxed (ΔSCF). Our own script subtracts the reference crystal's result", "program": "VASP 6.6.1, with our DFT code and pydefect 0.10.1 for a charged supercell's images", "known_error": "Our only tests on magnets were ten lines of Fe, Co, Ni, NiO, Co₃Sn₂S₂, CuBi₂O₄ and VN (to which r²SCAN gives moments), of which divalent Cu's lay 1.9 eV below the measured one with the electron lifted as here, and the others from 0.7 below to 0.4 above, while in ionic oxides without moments most lines were about 1 eV too high."}, "notes": ["Counted from the valence band's top, as the known error's measurements of such crystals are too, a shift tells as much of that top as of the atom's charge. Counted from the Fermi level, as most spectra are, the line would lie higher by up to that top's real distance from the conduction band. The top is r²SCAN's, whose error differs between kinds of state, so a small shift between two crystals with unlike tops may be the functional's.", "A positive shift is a higher binding energy than the reference's. The initial-state part is from the level's depth in the ground state, and the screening part is positive where the hole is screened less well than in the reference. Satellites, vibrations and surfaces are left out.", "The reference was calculated at its measured structure.", "The remaining notes are on the crystal's structure and ground state.", "r²SCAN can choose the wrong magnetic order, or give one to a crystal that really has none."], "caution": "The crystal's structure or ground state is in some doubt; see the notes after the results.", "structure": {"cell": {"a": 5.216, "c": 5.255}, "sites": [["Sr", "1a", 0, 0, 0], ["Ru", "2d", "1/3", "2/3", 0.5], ["O", "6k", 0.379, 0, 0.2999]], "relaxed_in": "r²SCAN", "starting_structure": "a calculated one from the Materials Project"}, "values": {"binding_energy_from_the_valence_band_top_eV": 281.73, "binding_energy_shift_eV": 1.73, "initial_state_part_eV": 1.35, "screening_part_eV": 0.38, "counted_from": "the valence band's top", "reference_counted_from": "the Fermi level"}, "ground_state": {"method": "r²SCAN", "program": "our DFT code", "energy_above_hull_meV_per_atom": 0, "magnetic_order": "antiferromagnetic"}, "notes_on_the_results": {"notes": ["The spins were started in the crystal's antiferromagnetic order. The reference, ruthenium, is calculated with no moments allowed, so any shift includes what the moments themselves do. The calculated moment on Ru, if it is real, would split the line into a multiplet. That is left out, since the level is averaged over both spins, so a spectrum's tallest peak may lie elsewhere. The hole changes its atom's valence moment from 1.4 to 0.6 μB. A real line then has satellites, and this is the energy of its best screened part.", "In r²SCAN, whose gaps are usually too narrow, the hole pulls an empty level down to the valence band, and electrons fall into it. That makes the energy less sure than usual. With the core electron taken out, the supercell's charge then spreads through that band, and a point charge's correction for its periodic images doesn't apply. So the energy is a neutral supercell's, in which the core electron stays, and which has no such correction. That stands for photoemission with the lowered level filled, since taking an electron from the valence band's top, far from the hole, costs nothing on this scale. If a real hole pulls such a level down too, its line has satellites, and this is the energy of its best screened part.", "The level's depth is from the crystal's own cell, and the screening part from two runs of the supercell with the same settings, with the hole and without. There the hole's atom is a species of its own, and the others may have softer PAW files. The neutral supercell was run beside a charged one, and is taken since its energy is lower than that one's with the correction. Its valence band's top is placed by a further run of the crystal's own cell, with the other atoms' PAW files.", "The remaining notes are on the crystal's structure and ground state.", "Without a U, the gap in r²SCAN of a compound with moments on an open d shell can be several times too narrow.", "The ground state leaves out spin–orbit coupling, which is strong on Ru, and can change or remove the moments, and with them the order and any gap."]}, "run_times": {"this_property": ["Our DFT code, PBEsol+U DFPT permittivity and Born charges with their ground state (18 atoms, 196 k-points, 256-point k-mesh for the field's response in a reduced basis, spin-polarised): 3.5 min on 16 vCPUs (AMD EPYC).", "pydefect, image-charge correction: 2 s on 4 vCPUs (Intel Xeon).", "Its runs, timed or not, include those on its reference."]}}